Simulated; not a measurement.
{"formula": "Ag3Ni(PO4)2", "space_group": "C2/m", "property": "lattice thermal conductivity", "of": {"temperature_K": 300}, "method": {"name": "harmonic phonons by finite displacements in r²SCAN+U", "program": "Our DFT code for the forces and phonopy 4.13 for the interpolation, with our own scripts for the force constants and sums", "known_error": "In our tests of r²SCAN, 11 of 136 crystals with a measured structure had an imaginary mode, and in 7 crystals whose lowest mode was at 20i to 73i cm⁻¹, VASP's lay within 9 cm⁻¹ of it."}, "notes": ["The electrons are smeared by 0.15 eV, which weakens any anomaly that comes from the Fermi surface.", "r²SCAN can invent an imaginary mode in a magnetic metal: in our test it gave a stable ferromagnet (hcp Co) a large one, in two programs.", "The k-points can move a metal's low modes far: in our tests a denser mesh raised one by half in one metal, and made a large imaginary one real in another.", "Wavevectors q are in the reciprocal axes of the conventional cell.", "The remaining notes are on the crystal's structure and ground state.", "r²SCAN+U can choose the wrong magnetic order, or give one to a crystal that really has none."], "caution": "Some of these results are doubtful; see the notes after them.", "structure": {"cell": {"a": 8.725, "b": 5.494, "c": 6.843, "beta": 94.24}, "sites": [["Ag", "2a", 0, 0, 0], ["Ag", "4i", 0.3157, 0, 0.7695], ["Ni", "2c", 0, 0, 0.5], ["P", "4i", 0.3406, 0, 0.2794], ["O", "4i", 0.2287, 0, 0.4408], ["O", "4i", 0.2463, 0, 0.0784], ["O", "8j", 0.0545, 0.2711, 0.71]], "relaxed_in": "r²SCAN+U (U = 2.4 eV on Ni)", "starting_structure": "a calculated one, made by putting other elements into a structure from the Materials Project or the Crystallography Open Database and relaxing it with the learned potential PET-OMat"}, "values": {"conductivity_W_per_m_K": null}, "ground_state": {"method": "r²SCAN+U", "program": "our DFT code", "energy_above_hull_meV_per_atom": 21, "magnetic_order": "ferromagnetic"}, "notes_on_the_results": {"notes": ["No conductivity was calculated, since the Boltzmann equation needs every phonon to be real.", "There are imaginary modes at 1 of the 6 wavevectors that were calculated. The lowest calculated mode is 31i cm⁻¹ at the zone-boundary point q = (1, 0, 0). It has 87% of its kinetic energy on O. O moves furthest. So the crystal, as calculated, would distort at 0 K, unless zero-point motion prevents it. Heat can make such a structure stable, which harmonic phonons can't show.", "The remaining notes are on the crystal's structure and ground state.", "The ground state's Fermi level lies about 0.4 eV below a gap of about 2.1 eV, with 1 hole between them for every 14 atoms.", "The crystal comes out as a metal with its U, which suits insulators: a U favours moments, and an order of charges or orbitals that would open a gap can be missed."]}, "run_times": {"this_property": ["Our DFT code, r²SCAN+U single point, 147 runs (spin-polarised): from 20 s (14 atoms, 288 k-points) to 3.4 min (28 atoms, 300 k-points) on 16 vCPUs (AMD EPYC), summing to 3.6 h.", "phonopy, phonon spectrum and thermal properties from given force constants (14 atoms): 3 s on 4 vCPUs (AMD EPYC).", "phonopy, phonon density of states from given force constants (14 atoms): 2 s on 4 vCPUs (Intel Xeon).", "Together these used 58 vCPU-hours."]}}